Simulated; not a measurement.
{"property": "adsorption energy", "adsorbate": "Hacac", "adsorbate_name": "acetylacetone (enol)", "adsorbate_formula": "C5H8O2", "surface": "bare wurtzite ZnO(10-10)", "series": ["Adsorption of Hacac on the bare nonpolar faces of hexagonal semiconductors, changing the compound", "Adsorption of Hacac on bare oxides, changing the oxide", "Adsorption of Hacac on wurtzite ZnO(10-10), changing how the surface is ended"], "definition": "The energy of the slab with one adsorbate, less those of the relaxed clean slab and the free adsorbate, so that a negative one means binding. It has no zero-point, thermal or spin–orbit term.", "method": "Plane-wave PAW DFT, with a dipole correction and Gaussian smearing of 0.01 eV, extrapolated to none. r²SCAN+rVV10 relaxed the slabs at a cutoff of 570 eV with the Γ point. rev-vdW-DF2, RPBE-D3, HSE06-D3 and ωB97M-V are self-consistent single points on those structures, at 510 eV (570 for ωB97M-V). D3 is the dftd3 library's, with zero damping for RPBE and Becke–Johnson damping for HSE06. The free adsorbate is in a box, at Γ, relaxed from a conformer that the learned potential OrbMol chose. The DFT code's cutoffs are the middle of a smooth edge, and its single points have its search for lower electronic states. The slab's runs have no spin, and that with the adsorbate was tested for a magnetic state.", "slab": "The slab was cut from the bulk crystal, with 4 bilayers, of which the lowest 2 are held. Its back is bare and relaxed. Its cell has 64 Zn and 64 O, and one adsorbate on one side, which is 0.75 per nm².", "search": "The learned potential PET-MAD with D3 and another learned potential proposed poses from 240 starts and 48 further moves. DFT took a few steps in 12 trials, and went on to relax 6. The search was for the whole molecule, and didn't look for its reactions, whose products may lie much lower. Starts were put in contact, so a barrier may lie between the gas and a structure here.", "known_errors": "Against 25 measured energies of small molecules on bare MgO, TiO₂ and ZnO, r²SCAN+rVV10 passed our check. It missed them by 0.12 eV on average (20% of their mean), always binding too strongly, and changes between like cases by 0.08 eV (23%). The other methods' errors in the energies were 9% in rev-vdW-DF2, 17% in RPBE-D3, 24% in HSE06-D3 and 19% in ωB97M-V. In 76 adsorptions of molecules on silicon and, less often, its oxide and nitride, mostly weak ones, the mean differences from our values corrected to CCSD(T) were 8% (0.05 eV) for r²SCAN+rVV10, 10% for rev-vdW-DF2, 12% for ωB97M-V, 15% for RPBE-D3 and 17% for HSE06-D3. In 70 random cases, two searches that were at least as thorough as this one differed by over 0.05 eV in five (by up to 1.2 eV, or about 50%), and in a sixth only one of them found a minimum with the molecule whole. So a lower structure is missed in a few per cent or more. In 25 cases, 1.3 to 2 times the area moved the energy by 0.02 eV on average (1%), and 0.19 at most. In 27 cases on nine crystalline faces, a slab half as thick again moved it by 0.01 eV on average (1%) and 0.08 at most, but on rutile TiO₂(110) the thickness moved it by up to 0.3 eV (12%).", "adsorption_energy_eV": {"r²SCAN+rVV10": -1.65, "rev-vdW-DF2": -1.28, "RPBE-D3": -1.3, "HSE06-D3": -1.67, "ωB97M-V": -1.82}, "agreement": "The 5 functionals agree on the sign. They span 0.54 eV, or 33% of r²SCAN+rVV10's value.", "lower_product_from_another_start": {"about": "So in r²SCAN+rVV10 the whole adsorbate is at best metastable. The barrier to this wasn't calculated and may be high, and other products may lie lower.", "binding": "It is split into C5H7O2 (bonded to the surface's Zn) and H (bonded to the surface's O). Within the adsorbate 1 O–H bond opened.", "energy_from_the_same_zero_eV": {"r²SCAN+rVV10": -2.42, "rev-vdW-DF2": -2.07, "RPBE-D3": -2.19, "HSE06-D3": -2.33, "ωB97M-V": -2.53}}, "log10_of_the_desorption_rate_per_s": {"about": "Only an estimate, which takes the binding energy for the barrier. Its prefactor of 1e16 per second is assumed, and could be off by two or three powers of ten. Each 0.1 eV of error in the energy is about another, and r²SCAN+rVV10 mostly binds too strongly, so the true rate is probably higher, and may lie outside the range. A reaction may come first.", "150 °C": {"r²SCAN+rVV10": -4, "range_over_the_functionals": [-6, 1]}, "300 °C": {"r²SCAN+rVV10": 1, "range_over_the_functionals": [0, 5]}}, "in_r²SCAN+rVV10": {"geometry": {"about": "A bond here is a distance within 0.4 Å of the sum of two covalent radii, or 0.3 Å with H.", "binding": "1 of its O is bonded to 1 Zn of the surface; 1 of its C is bonded to 1 Zn of the surface; 1 of its C is bonded to 1 O of the surface. It donates 1 hydrogen bond.", "bonds_to_the_surface": {"adsorbate O (which had bonds to 1 C) to surface Zn (which had bonds to 3 O)": {"ang": [1.96], "bond_index_ICOBI": [0.2]}, "adsorbate C (which had bonds to 2 C and 1 H) to surface Zn (which had bonds to 3 O)": {"ang": [2.07], "bond_index_ICOBI": [0.28]}, "adsorbate C (which had bonds to 2 C and 1 O) to surface O (which had bonds to 3 Zn)": {"ang": [1.51], "bond_index_ICOBI": [0.81]}}, "hydrogen_bonds_ang": [{"adsorbate O–H···O": 1.78}], "height_of_its_lowest_C_over_the_outermost_O_ang": 1.55, "its_most_changed_bonds_free_and_adsorbed_ang": {"C–C": [[1.376, 1.538], [1.486, 1.514], [1.426, 1.419], [1.501, 1.503]], "C–O": [[1.312, 1.379], [1.254, 1.271]], "O–H": [[1.036, 0.989]]}, "largest_move_in_the_slab_but_for_H_ang": {"Zn": 0.49}, "shortest_distance_to_its_periodic_images_ang": 4.91}, "parts_of_the_energy_eV": {"straining_the_slab": 1.09, "straining_the_adsorbate": 2.45, "between_its_periodic_images_without_the_slab": 0.0, "joining_the_two_in_those_shapes": -5.19}, "rVV10's_term_within_the_whole_eV": -0.51, "bader_charges_e": {"net_on_the_adsorbate's_atoms": -0.07, "at_its_closest_bonds_before_and_after": {"adsorbate O (which had bonds to 1 C)": [-1.2, -1.26], "adsorbate C (which had bonds to 2 C and 1 H)": [-0.05, -0.26], "surface Zn (which had bonds to 3 O)": [1.25, 1.33], "adsorbate C (which had bonds to 2 C and 1 O)": [0.68, 0.99]}}, "dipole_of_the_free_adsorbate_debye": 3.12, "shift_of_the_vacuum_level_on_adsorption_eV": -0.19, "other_relaxed_structures": [{"binding": "1 of its C is bonded to 1 O of the surface; 1 of its O is bonded to 1 Zn of the surface; 1 of its C is bonded to 1 Zn of the surface. It donates 1 hydrogen bond.", "closest_bonds": ["adsorbate C (which had bonds to 2 C and 1 O) to surface O (which had bonds to 3 Zn), 1.50 Å", "adsorbate O (which had bonds to 1 C) to surface Zn (which had bonds to 3 O), 2.00 Å"], "energy_from_the_same_zero_eV": -1.57}, {"binding": "2 of its O are each bonded to 1 Zn of the surface.", "closest_bonds": ["adsorbate O (which had bonds to 1 C) to surface Zn (which had bonds to 3 O), 2.08 Å", "adsorbate O (which had bonds to 1 C and 1 H) to surface Zn (which had bonds to 3 O), 2.26 Å"], "energy_from_the_same_zero_eV": -1.57}], "structure": {"about": "In Å, from the slab's nearest atom, with z along the outward normal.", "cell_ang": [[12.903, 0.0, 0.0], [0.0, 10.392, 0.0], [0.0, 0.0, 30.0]], "adsorbate": ["C -1.13 -3.62 2.90", "C -1.33 -2.33 2.16", "O -2.51 -2.07 1.79", "C -0.20 -1.51 1.90", "C -0.22 -0.03 1.50", "C 0.91 0.73 2.16", "O -1.38 0.67 1.78", "H -1.61 -4.42 2.34", "H -1.64 -3.54 3.86", "H -0.08 -3.86 3.07", "H 0.69 -1.78 2.47", "H 0.78 0.72 3.24", "H 1.88 0.29 1.90", "H 0.89 1.77 1.82", "H -2.17 0.25 1.34"], "nearest_atoms_of_the_slab": ["O 0.00 0.00 0.00", "O -3.17 0.06 -0.12", "Zn -3.12 -1.85 -0.06", "Zn 0.07 -2.13 -0.06", "O 3.26 0.03 -0.04", "Zn -1.60 0.64 -1.01", "Zn 1.67 0.64 -0.89", "Zn 0.03 3.48 -0.39", "O -3.15 -5.21 -0.05", "O 0.05 -5.09 -0.07", "O 1.63 2.60 -0.99", "O -1.54 -2.56 -1.04", "Zn -1.59 -4.52 -0.91", "O -1.53 2.60 -1.05", "Zn 3.30 -1.78 -0.41", "Zn -4.80 0.62 -0.88", "O -4.71 -2.58 -0.95", "O 1.68 -2.57 -1.02", "Zn 3.27 3.42 -0.40", "Zn -3.16 3.37 -0.40"]}}, "orbital_levels_from_the_vacuum_eV": {"about": "A thin slab's edges differ from a thick crystal's, and may be those of either face. An empty level within 1.2 eV of the vacuum is left out.", "r²SCAN+rVV10": {"clean_slab_over_the_whole_zone": {"highest_filled": -5.9, "lowest_empty": -4.64}, "free_adsorbate": {"highest_filled": -6.14, "lowest_empty": -2.11}, "with_the_adsorbate_on_the_mesh": {"highest_filled": -5.72, "lowest_empty": -4.42, "shares_of_those_on_the_adsorbate": [0.0, 0.02]}}, "HSE06": {"clean_slab_over_the_whole_zone": {"highest_filled": -6.7, "lowest_empty": -4.16}, "free_adsorbate": {"highest_filled": -6.67, "lowest_empty": -1.78}, "with_the_adsorbate_on_the_mesh": {"highest_filled": -6.58, "lowest_empty": -3.98, "shares_of_those_on_the_adsorbate": [0.0, 0.01]}}}, "runs_below": "They are those on the slab with its adsorbate, and any that ran out of memory. The references' had like inputs, and are left out with their warnings. The first steps were stopped after six on purpose, which the DFT code can call a failure.", "run_times": ["relaxations with a learned potential, and not DFT (143 atoms): 28 s on one shared H100.", "search for poses with the learned potential PET-MAD-S 1.6.0 and D3 (143 atoms): 1,632 s on 16 vCPUs (AMD EPYC).", "r²SCAN+rVV10 first steps from several poses in the DFT code, 4 runs (143 atoms): 207 to 484 s each on 8 vCPUs (AMD EPYC).", "r²SCAN+rVV10 relaxation, 6 runs (143 atoms): 55 to 274 s each on 8 vCPUs (AMD EPYC, Intel Xeon).", "r²SCAN+rVV10 single point, 4 runs (143 atoms): 144 to 316 s each on 8 vCPUs (AMD EPYC).", "rev-vdW-DF2 and RPBE single points, 2 runs (143 atoms): 64 s each on 8 vCPUs (AMD EPYC).", "HSE06 single point, 2 runs (143 atoms): 18 to 19 s each on one H200.", "ωB97M-V single point, 2 runs (143 atoms): 24 to 27 s each on one H200."]}